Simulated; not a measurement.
{"formula": "MgTaPd4", "space_group": "C2/m", "property": "plasma frequency and Fermi velocity", "method": {"name": "r²SCAN", "program": "The DFT code and BoltzTraP2 26.3.1", "known_error": "In our tests on 28 metals, its plasma frequencies missed the measured ones by 13% in the median and were mostly too high, most of all in the magnets Fe and FeSn, at 1.7 and 2.6 times the measured."}, "notes": ["BoltzTraP2 interpolated the bands from 614 irreducible k-points. The sums over the Fermi surface are at 300 K, without spin–orbit coupling. The plasma frequency is Drude's, unscreened. All electrons are taken to have one mean free path λ, which isn't calculated. Correlations that make electrons heavier are left out."], "structure": {"cell": {"a": 9.381, "b": 2.871, "c": 7.567, "beta": 113.85}, "sites": [["Mg", "2a", 0, 0, 0], ["Ta", "2c", 0, 0, 0.5], ["Pd", "4i", 0.3336, 0, 0.6654], ["Pd", "4i", 0.3378, 0, 0.1695]], "relaxed_in": "r²SCAN", "starting_structure": "a calculated one from the Alexandria database"}, "values": {"plasma_frequency_eV": 4.74, "rms_fermi_velocity_1e5_m_per_s": 5.24, "resistivity_times_mean_free_path_1e-16_ohm_m2": 12.2, "lowest_plasma_frequency_eV": 3.71, "highest_plasma_frequency_eV": 6.14, "resistivity_times_mean_free_path_along_best_axis_1e-16_ohm_m2": 7.36, "resistivity_times_mean_free_path_along_worst_axis_1e-16_ohm_m2": 19.2}, "ground_state": {"method": "r²SCAN", "program": "dft", "energy_above_hull_meV_per_atom": 87, "magnetic_order": "none"}, "notes_on_the_results": {"notes": ["The plasma frequency is 6.14 eV along b, 4.00 normal to the bc plane and 3.71 along c, with a root mean square of 4.74. On their own k-mesh, these sums have 0.49 states per eV and atom at the Fermi level.", "The resistivity times λ is 7.36 × 10⁻¹⁶ Ω m² along b, 16.9 at 7° from the normal to the bc plane and 19.2 at 7° from c, with a harmonic mean of 12.2."]}, "run_times": {"this_property": ["r²SCAN single point with band energies (6 atoms, 525 k-points, bands at 216 k-points): 30 s on 4 vCPUs (Intel Xeon).", "r²SCAN single point with band energies, 2 runs (6 atoms, 525 k-points): 17 s (bands at 614 k-points) and 18 s (bands at 320 k-points) on 16 vCPUs (Intel Xeon).", "BoltzTraP2, band interpolation and Boltzmann transport, 2 runs (6 atoms, 6 bands): 6 s (216 irreducible k-points) and 7 s (614 irreducible k-points) on 4 vCPUs (AMD EPYC).", "Together these used 12 vCPU-minutes."]}}